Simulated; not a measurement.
{"formula": "Zr2CuSi4", "space_group": "Cmcm", "property": "relaxed structure and formation energy", "method": {"name": "r²SCAN", "program": "dft", "known_error": "On alloys and other crystals with few anions or none in our tests, it missed measured formation enthalpies by 0.05 eV per atom and volumes by 1.5% on average."}, "notes": ["A learned potential took the relaxation's first steps, and DFT finished it. No distortion of lower symmetry was looked for, except any that an order of spins or orbitals brings, so the crystal may be unstable against one.", "The hull is built from a list of measured and predicted phases of these elements, in the same method. Most of those were relaxed by a learned potential and then loosely by DFT, which in a few left the potential's cell as it was.", "In our tests the cohesive energies of 22 transition metals missed by 0.4 eV per atom on average, and a compound carries its elements' errors in proportion.", "The states at the Fermi level are averaged over about 0.1 eV.", "A label such as Zr1 counts that element's sites, in the structure's order.", "The formation energy is relative to ω-Zr (lower in r²SCAN than its usual form), fcc Cu and diamond Si.", "Our list of phases has no other structure of this formula, so none was compared."], "values": {"formation_energy_eV_per_atom": -0.596, "energy_above_hull_meV_per_atom": 6, "cohesive_energy_eV_per_atom": 5.45, "band_gap_eV": 0.0, "states_at_fermi_level_per_eV_per_atom": 0.27, "unenhanced_sommerfeld_coefficient_mJ_per_K2_per_mol_of_atoms": 0.64, "density_g_per_cm3": 5.31, "volume_Å3_per_atom": 16.0, "magnetic_order": "none", "dimensions_of_bonding": 3, "is_polar": false, "nearest_neighbours_Å": {"Cu–Si": 2.38, "Si–Si": 2.4, "Zr–Si": 2.72}, "neighbours": {"Zr1": "10 Si (4 at 2.72, 4 at 2.84 and 2 at 2.97 Å) and 6 Zr (2 at 3.61, 2 at 3.68 and 2 at 3.69 Å)", "Zr2": "8 Si (4 at 2.76 and 4 at 2.81 Å) and 4 Cu (2 at 3.03 and 2 at 3.04 Å) [distorted cuboctahedron]", "Cu": "4 Si at 2.38 Å, 4 Cu at 2.61 Å and 4 Zr (2 at 3.03 and 2 at 3.04 Å) [cuboctahedron]", "Si1": "4 Cu at 2.38 Å and 4 Zr at 2.76 Å", "Si2": "2 Si at 2.40 Å (100° apart) and 6 Zr (4 at 2.72 and 2 at 2.97 Å)", "Si3 and Si4": "4 Si at 2.61 Å and 4 Zr at 2.81 to 2.84 Å"}, "lowest_mixture_of_other_formulas": [{"formula": "ZrSi2", "space_group": "Cmcm", "share_of_atoms": 0.536, "formation_energy_eV_per_atom": -0.658, "structure_is_from": "the Materials Project"}, {"formula": "Zr3Cu4Si6", "space_group": "I4/mmm", "share_of_atoms": 0.464, "formation_energy_eV_per_atom": -0.538, "structure_is_from": "the Materials Project"}], "energy_above_that_mixture_meV_per_atom": 6}, "structure": {"cell": {"a": 3.692, "b": 32.984, "c": 3.678}, "sites": [["Zr", "4c", 0, 0.047, 0.25], ["Zr", "4c", 0, 0.3232, 0.25], ["Cu", "4c", 0, 0.75, 0.25], ["Si", "4c", 0, 0.2043, 0.25], ["Si", "4c", 0, 0.4765, 0.25], ["Si", "4c", 0, 0.6125, 0.25], ["Si", "4c", 0, 0.8872, 0.25]], "relaxed_in": "r²SCAN", "before_relaxation": {"source": "a calculated one from the Materials Project", "space_group": "Cmcm", "cell": {"a": 3.708, "b": 33.046, "c": 3.683}, "sites": [["Zr", "4c", 0, 0.0466, 0.25], ["Zr", "4c", 0, 0.3239, 0.25], ["Cu", "4c", 0, 0.7499, 0.25], ["Si", "4c", 0, 0.2029, 0.25], ["Si", "4c", 0, 0.4761, 0.25], ["Si", "4c", 0, 0.6118, 0.25], ["Si", "4c", 0, 0.8879, 0.25]]}}, "notes_on_the_results": {"notes": ["The relaxed crystal is itself among the listed phases, one from the Materials Project, and the Materials Project or the COD lists a sample in its space group.", "No lower state came from starting with parallel spins."]}, "run_times": {"relaxation_and_ground_state": ["r²SCAN single point, 2 runs (14 atoms): 10 s (160 k-points, light settings) and 31 s (72 k-points, spin-polarised) on 4 vCPUs (AMD EPYC).", "r²SCAN single point, 3 runs (14 atoms): from 10 s (400 k-points) to 16 s (160 k-points, spin-polarised, light settings) on 16 vCPUs (AMD EPYC), summing to 38 s.", "r²SCAN relaxation (14 atoms, 180 k-points, 6 steps): 23 s on 16 vCPUs (AMD EPYC).", "r²SCAN single point with band energies (14 atoms, 216 k-points, bands at 189 k-points): 17 s on 16 vCPUs (AMD EPYC).", "Together these used 24 vCPU-minutes."]}}